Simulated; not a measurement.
{"formula": "C13H12MnN8", "space_group": "P-1", "property": "Bader charges", "method": {"name": "r²SCAN+rVV10, with Bader's analysis of the density", "program": "our DFT code", "known_error": "In our tests on over 100 crystals, our DFT code's and VASP's mean charges of an element differed by 0.01 e in the median, and by about 0.3 e at most, in perchlorates, where our DFT code's match a calculation with all the electrons."}, "notes": ["Sites are numbered by element in the order of the structure's list, and are given only where an element's atoms differ by 0.05 e or more.", "A Bader charge is not an oxidation state: in a salt it's usually smaller, and in an alloy it also counts how the atoms share the space.", "Our own script averages the atoms' charges, and gives any maximum of the density on a bond between two like atoms of a non-metal or metalloid to those atoms.", "The remaining notes are on the crystal's structure and ground state.", "r²SCAN makes azides too stable beside N₂. So an azide can seem stable though the real one would release energy by giving off N₂.", "Without a U, the gap in r²SCAN+rVV10 of a compound with moments on an open d shell can be several times too narrow.", "r²SCAN+rVV10 can choose the wrong magnetic order, or give one to a crystal that really has none."], "caution": "The crystal's structure or ground state is in some doubt; see the notes after the results.", "structure": {"cell": {"a": 7.169, "b": 9.888, "c": 10.037, "alpha": 99.16, "beta": 89.65, "gamma": 104.86}, "sites": [["Mn", "2i", 0.2184, 0.1215, 0.4778], ["C", "2i", -0.0653, 0.6551, 0.8633], ["C", "2i", 0.045, 0.2454, 0.2247], ["C", "2i", 0.0705, 0.8921, 0.8145], ["C", "2i", 0.0325, 0.6953, 0.9879], ["C", "2i", 0.1758, 0.4064, 0.4157], ["C", "2i", 0.175, 0.9309, 0.9373], ["C", "2i", 0.153, 0.8313, 0.0242], ["C", "2i", 0.2683, 0.4452, 0.5494], ["C", "2i", 0.3071, 0.0766, 0.9748], ["C", "2i", 0.2979, 0.5832, 0.6184], ["C", "2i", 0.3965, 0.374, 0.7274], ["C", "2i", 0.3758, 0.615, 0.7493], ["C", "2i", 0.4251, 0.5084, 0.8044], ["N", "2i", 0.0525, 0.8984, 0.4145], ["N", "2i", 0.1117, 0.8004, 0.3633], ["N", "2i", 0.136, 0.2774, 0.354], ["N", "2i", 0.1671, 0.705, 0.3138], ["N", "2i", 0.3187, 0.3421, 0.6026], ["N", "2i", 0.3791, 0.063, 0.6303], ["N", "2i", 0.4271, 0.0862, 0.33], ["N", "2i", 0.4755, 0.9881, 0.6481], ["H", "2i", 0.1581, 0.451, 0.1647], ["H", "2i", 0.0813, 0.9684, 0.7465], ["H", "2i", 0.0144, 0.6213, 0.0589], ["H", "2i", 0.1385, 0.4911, 0.3728], ["H", "2i", 0.2395, 0.1568, 0.9495], ["H", "2i", 0.2276, 0.8614, 0.1223], ["H", "2i", 0.2601, 0.663, 0.5693], ["H", "2i", 0.3454, 0.0993, 0.0825], ["H", "2i", 0.4404, 0.0856, 0.9193], ["H", "2i", 0.5118, 0.4706, 0.0943], ["H", "2i", 0.4369, 0.2885, 0.7655], ["H", "2i", 0.3983, 0.7211, 0.8056]], "relaxed_in": "r²SCAN+rVV10", "starting_structure": "a measured one from the Crystallography Open Database"}, "values": {"mean_charges_e": {"Mn": 1.53, "C": 0.14, "N": -0.54, "H": 0.07}, "charges_of_unlike_sites_e": {"C1": -0.05, "C2": 0.37, "C3": -0.04, "C4": -0.04, "C5": 0.67, "C6": 0.0, "C7": -0.05, "C8": 0.52, "C9": -0.02, "C10": -0.02, "C11": 0.56, "C12": 0.0, "C13": -0.03, "N1": -0.46, "N2": -0.22, "N3": -1.33, "N4": -0.11, "N5": -1.34, "N6": -0.28, "N7": -0.31, "N8": -0.21, "H1": 0.06, "H2": 0.09, "H3": 0.06, "H4": 0.12, "H5": 0.03, "H6": 0.06, "H7": 0.09, "H8": 0.04, "H9": 0.03, "H10": 0.06, "H11": 0.12, "H12": 0.11}, "mean_basin_volumes_Å3": {"Mn": 10.4, "C": 10.5, "N": 14.0, "H": 6.2}}, "ground_state": {"method": "r²SCAN+rVV10", "program": "our DFT code", "energy_above_hull_meV_per_atom": 265, "magnetic_order": "antiferromagnetic"}, "notes_on_the_results": {"notes": ["The remaining notes are on the crystal's structure and ground state.", "The crystal's relaxation moved far from the starting structure.", "Its volume ends 8% smaller than in the measured structure from which it began. The calculation leaves out thermal and zero-point expansion."]}, "run_times": {"this_property": ["Our DFT code, r²SCAN+rVV10 single point with Bader charges (136 atoms, 36 k-points, spin-polarised): 7.0 min on 16 vCPUs (AMD EPYC)."]}}